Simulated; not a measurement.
{"formula": "C17H8AgF3N2O3S", "space_group": "P-1", "property": "electric field gradients and quadrupole couplings", "method": {"name": "r²SCAN+rVV10", "program": "dft", "known_error": "In our tests on 74 crystals, 83 quadrupole couplings of various elements lay typically 10% from the measured ones, and within 25% four times in five, though small ones can be far off."}, "notes": ["The gradients are for atoms at rest. Vzz is the tensor's principal value of largest size. A coupling is the size of eQVzz/h, for the isotope's tabulated quadrupole moment Q (Stone, IAEA, INDC(NDS)-0833, 2021). A site's number counts its element's sites in the structure's order.", "Our tests had no ²H, and no ¹⁴N in a molecule. Where water or a CH₃, NH₃ or NH₄ group turns, a measured coupling is an average, and can be far smaller.", "The remaining notes are on the crystal's structure and ground state.", "r²SCAN+rVV10 puts Cu's and Ag's filled d levels too high, so such a compound's gap is typically 0.6 to 1.1 eV too narrow, and can close."], "caution": "Some of these results are doubtful; see the notes after them.", "structure": {"cell": {"a": 8.872, "b": 10.059, "c": 10.256, "alpha": 63.74, "beta": 83.35, "gamma": 88.45}, "sites": [["Ag", "2i", 0.17, 0.1909, 0.0054], ["C", "2i", 0.0139, 0.3482, 0.2852], ["C", "2i", 0.0084, 0.7989, 0.4542], ["C", "2i", 0.0444, 0.7769, 0.5918], ["C", "2i", 0.0875, 0.3, 0.5606], ["C", "2i", 0.0746, 0.9213, 0.3268], ["C", "2i", 0.1072, 0.4495, 0.2978], ["C", "2i", 0.1468, 0.425, 0.4353], ["C", "2i", 0.2456, 0.5229, 0.4519], ["C", "2i", 0.3303, 0.5998, 0.4761], ["C", "2i", 0.3451, 0.5007, 0.7751], ["C", "2i", 0.3857, 0.8129, 0.0092], ["C", "2i", 0.3866, 0.1782, 0.3752], ["C", "2i", 0.3942, 0.1263, 0.5246], ["C", "2i", 0.4247, 0.6779, 0.5216], ["C", "2i", 0.4334, 0.6264, 0.6737], ["C", "2i", 0.4717, 0.3026, 0.276], ["C", "2i", 0.4866, 0.1973, 0.5761], ["O", "2i", 0.0927, 0.813, 0.0534], ["O", "2i", 0.2098, 0.8272, 0.8186], ["O", "2i", 0.226, 0.0419, 0.8692], ["N", "2i", 0.1306, 0.0208, 0.2239], ["N", "2i", 0.2732, 0.398, 0.8589], ["H", "2i", 0.0161, 0.6336, 0.8208], ["H", "2i", 0.1152, 0.2797, 0.6677], ["H", "2i", 0.1188, 0.8542, 0.6023], ["H", "2i", 0.1494, 0.5487, 0.202], ["H", "2i", 0.3139, 0.1227, 0.3356], ["H", "2i", 0.3276, 0.0294, 0.6032], ["H", "2i", 0.4662, 0.3454, 0.1596], ["H", "2i", 0.4888, 0.1573, 0.6925], ["S", "2i", 0.2079, 0.8815, 0.9279], ["F", "2i", 0.39, 0.6646, 0.0624], ["F", "2i", 0.3991, 0.8483, 0.1183], ["F", "2i", 0.5061, 0.8714, 0.9083]], "relaxed_in": "r²SCAN+rVV10", "starting_structure": "a measured one from the Crystallography Open Database"}, "values": {"sites": {"Ag": {"Vzz_1e21_V_per_m2": -14.4, "asymmetry": 0.42}, "C1": {"Vzz_1e21_V_per_m2": 3.22, "asymmetry": 0.04}, "C2": {"Vzz_1e21_V_per_m2": -2.07, "asymmetry": 0.05}, "C3": {"Vzz_1e21_V_per_m2": 3.24, "asymmetry": 0.29}, "C4": {"Vzz_1e21_V_per_m2": 3.07, "asymmetry": 0.21}, "C5": {"Vzz_1e21_V_per_m2": -3.82, "asymmetry": 0.07}, "C6": {"Vzz_1e21_V_per_m2": 3.52, "asymmetry": 0.23}, "C7": {"Vzz_1e21_V_per_m2": 1.96, "asymmetry": 0.93}, "C8": {"Vzz_1e21_V_per_m2": -2.3, "asymmetry": 0.11}, "C9": {"Vzz_1e21_V_per_m2": -2.0, "asymmetry": 0.09}, "C10": {"Vzz_1e21_V_per_m2": -3.79, "asymmetry": 0.06}, "C11": {"Vzz_1e21_V_per_m2": -4.05, "asymmetry": 0.04}, "C12": {"Vzz_1e21_V_per_m2": 3.03, "asymmetry": 0.06}, "C13": {"Vzz_1e21_V_per_m2": 3.76, "asymmetry": 0.05}, "C14": {"Vzz_1e21_V_per_m2": 2.08, "asymmetry": 0.84}, "C15": {"Vzz_1e21_V_per_m2": -1.78, "asymmetry": 0.29}, "C16": {"Vzz_1e21_V_per_m2": 3.18, "asymmetry": 0.3}, "C17": {"Vzz_1e21_V_per_m2": 3.04, "asymmetry": 0.29}, "O1": {"Vzz_1e21_V_per_m2": 11.9, "asymmetry": 0.43, "isotope": "17O", "quadrupole_coupling_size_MHz": 7.35, "highest_NQR_line_MHz": 2.13}, "O2": {"Vzz_1e21_V_per_m2": 11.6, "asymmetry": 0.29, "isotope": "17O", "quadrupole_coupling_size_MHz": 7.2, "highest_NQR_line_MHz": 2.13}, "O3": {"Vzz_1e21_V_per_m2": 12.1, "asymmetry": 0.2, "isotope": "17O", "quadrupole_coupling_size_MHz": 7.48, "highest_NQR_line_MHz": 2.23}, "N1": {"Vzz_1e21_V_per_m2": -5.43, "asymmetry": 0.25, "Vzz_axis": "towards a neighbouring C", "isotope": "14N", "quadrupole_coupling_size_MHz": 2.68, "highest_NQR_line_MHz": 2.18}, "N2": {"Vzz_1e21_V_per_m2": -5.1, "asymmetry": 0.31, "Vzz_axis": "towards a neighbouring C", "isotope": "14N", "quadrupole_coupling_size_MHz": 2.52, "highest_NQR_line_MHz": 2.09}, "H1": {"Vzz_1e21_V_per_m2": 2.86, "asymmetry": 0.04, "isotope": "2H", "quadrupole_coupling_size_MHz": 0.198, "highest_NQR_line_MHz": 0.15}, "H2": {"Vzz_1e21_V_per_m2": 2.82, "asymmetry": 0.07, "isotope": "2H", "quadrupole_coupling_size_MHz": 0.195, "highest_NQR_line_MHz": 0.15}, "H3": {"Vzz_1e21_V_per_m2": 2.85, "asymmetry": 0.05, "isotope": "2H", "quadrupole_coupling_size_MHz": 0.197, "highest_NQR_line_MHz": 0.15}, "H4": {"Vzz_1e21_V_per_m2": 2.83, "asymmetry": 0.06, "isotope": "2H", "quadrupole_coupling_size_MHz": 0.195, "highest_NQR_line_MHz": 0.15}, "H5": {"Vzz_1e21_V_per_m2": 2.85, "asymmetry": 0.07, "isotope": "2H", "quadrupole_coupling_size_MHz": 0.197, "highest_NQR_line_MHz": 0.151}, "H6": {"Vzz_1e21_V_per_m2": 2.76, "asymmetry": 0.05, "isotope": "2H", "quadrupole_coupling_size_MHz": 0.191, "highest_NQR_line_MHz": 0.146}, "H7": {"Vzz_1e21_V_per_m2": 2.88, "asymmetry": 0.06, "isotope": "2H", "quadrupole_coupling_size_MHz": 0.199, "highest_NQR_line_MHz": 0.152}, "H8": {"Vzz_1e21_V_per_m2": 2.88, "asymmetry": 0.06, "isotope": "2H", "quadrupole_coupling_size_MHz": 0.199, "highest_NQR_line_MHz": 0.152}, "S": {"Vzz_1e21_V_per_m2": 2.56, "asymmetry": 0.39, "isotope": "33S", "quadrupole_coupling_size_MHz": 4.29, "highest_NQR_line_MHz": 2.2}, "F1": {"Vzz_1e21_V_per_m2": 27.2, "asymmetry": 0.02}, "F2": {"Vzz_1e21_V_per_m2": 27.3, "asymmetry": 0.01}, "F3": {"Vzz_1e21_V_per_m2": 27.2, "asymmetry": 0.02}}}, "ground_state": {"method": "r²SCAN+rVV10", "program": "dft", "energy_above_hull_meV_per_atom": 387, "magnetic_order": "none"}, "notes_on_the_results": {"notes": ["By Löwdin's projections, N1's p orbital along the axis of Vzz holds 1.47 electrons, and the two across it 1.18 each on average; N2's p orbital along the axis of Vzz holds 1.47 electrons, and the two across it 1.18 each on average. These counts move charge from anions to cations, so they compare only between sites with like neighbours, and to about 0.03 electron. In our tests such counts followed large changes of a gradient, but not always those of about 10%.", "Where the asymmetry is near 1, Vzz's sign and axis say little.", "The remaining notes are on the crystal's structure and ground state.", "Its volume ends 6% smaller than in the measured structure from which it began. The calculation leaves out thermal and zero-point expansion."]}, "run_times": {"this_property": ["r²SCAN+rVV10 single point with electric field gradients (70 atoms, 60 k-points): 73 s on 16 vCPUs (Intel Xeon).", "r²SCAN+rVV10 single point (70 atoms, 60 k-points): 52 s on 16 vCPUs (AMD EPYC).", "Together these used 33 vCPU-minutes."]}}